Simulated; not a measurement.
{"title": "La dissolved in RhSi", "series": ["Guests in RhSi, on the Rh site", "Guests in RhSi, on the Si site", "La in silicides, on a metal's site", "La in silicides, on a non-metal's site"], "method": "Plane-wave PAW DFT in our DFT code, in a neutral periodic cell of the ideal crystal, of fixed size, at 0 K, with no zero-point energy or spin–orbit coupling. The learned potential PET-OMat-S 1.0 proposed starting structures, and gives none of the values. r²SCAN relaxed them with quicker settings: a 2×2×2 k-mesh, a smearing of 0.2 eV, coarser grids, larger cores for a host's late metals, and plane waves that fade out around 390 eV. r²SCAN's energies are single points at those structures, on a 6×6×5 mesh (interpolated from a coarser one) with that cutoff at 450 eV and a search for lower electronic and magnetic states, and are extrapolated from a smearing of 0.1 eV to none. PBEsol, RPBE and optB86b-vdW gave single points on the coarse mesh, with spin only where r²SCAN has moments and with those structures stretched to each one's own lattice, and take r²SCAN's correction for the mesh.", "definitions": "A solution energy is that of putting one guest atom in the crystal, and is positive where that costs energy. The guest comes from double hexagonal close-packed La. A removed host atom goes to a reservoir at either of two limits. Each is where the host meets that pure element (face-centred cubic Rh; diamond-cubic Si) or, if that comes first, where the other element's vacancies cost nothing. Each method has its own limits, which are named as in r²SCAN. These are outer bounds, which ignore antisites, the host's other compounds and any that the guest would form. A relaxation volume is by how much the defect would swell the crystal at a fixed shape (which the bulk modulus also assumes), from the cell's pressure. The strain energy is roughly what that swelling would take off the solution energy, and hasn't been taken off. A route's highest saddle includes the making of any vacancy, and so is its activation energy in equilibrium, along its easiest direction. Routes and sites that aren't listed aren't compared, and may be lower.", "known_errors": "These solution energies haven't been checked against measurements. In compounds, activation energies were on average 51% off the measured ones, and 9 of 10 were too high. That misses our mark for the values. In tests, a final mesh 1.6 times as dense moved 9 solution energies by 0.03 eV on average (0.9% of their size, and 0.06 eV at most). Cells of twice the size moved 15 solution energies by 0.05 eV on average (1.4% of their size, and 0.19 eV at most). VASP in our DFT code's place moved 9 solution energies by 0.01 eV on average (0.3% of their size, and 0.03 eV at most).", "doubts": ["Some of these results are doubtful; see the notes after them."], "host": {"name": "RhSi", "structure": "MnP type", "space_group": "Pnma (62)", "r²SCAN lattice constants, Å": [5.545, 3.092, 6.376], "r²SCAN bulk modulus, GPa": 218, "supercell": "96 sites, at least 11.26 Å from their images", "formation energy, eV per atom": {"r²SCAN": -0.85, "PBEsol": -0.88, "RPBE": -0.79, "optB86b-vdW": -0.78}, "r²SCAN mean Bader charges, e": {"Rh": -0.81, "Si": 0.81}, "r²SCAN chemical potentials, in eV from the pure elements'": {"Rh-rich": {"Rh": 0.0, "Si": -1.69}, "Si-rich": {"Rh": -1.69, "Si": 0.0}}}, "sites": {"on the Rh site": {"solution energy, eV": {"against pure Rh": {"r²SCAN": 3.46, "PBEsol": 3.52, "RPBE": 3.2, "optB86b-vdW": 3.12}, "Rh-rich": {"r²SCAN": 3.46, "PBEsol": 3.52, "RPBE": 3.2, "optB86b-vdW": 3.12}, "Si-rich": {"r²SCAN": 1.76, "PBEsol": 1.75, "RPBE": 1.62, "optB86b-vdW": 1.56}}, "agreement": "r²SCAN, PBEsol, RPBE and optB86b-vdW put its value against pure Rh from 3.12 to 3.52 eV, a spread of 12% of r²SCAN's value.", "in r²SCAN": {"guest's nearest atoms' distances, Å": {"Rh": [2.64, 2.85, 2.85, 3.21, 3.21], "Si": [2.87, 2.87, 2.9, 3.02, 3.02, 3.31]}, "guest's Bader charge, e": 1.39, "guest's Bader volume, Å³": 18.1, "guest's moment, μB": 0.0, "relaxation volume, Å³": 21.1, "those distances in the perfect crystal, Å": {"Si": [2.41, 2.41, 2.42, 2.47, 2.51, 2.51], "Rh": [2.84, 2.84, 3.01, 3.01, 3.09, 3.09]}, "guest's distance from the site, Å": 0.97, "largest move of a host atom, Å": 1.79, "strain energy of the fixed cell, eV": 0.23, "atoms around the guest (x y z from it, Å)": "Rh -2.19 0.00 1.47; Rh 0.68 -1.82 -2.09; Rh 0.68 1.82 -2.09; Si -0.33 -1.55 2.39; Si -0.34 1.55 2.39; Si -0.85 0.00 -2.77; Si 2.52 -1.63 -0.31; Si 2.52 1.63 -0.31; Rh 0.74 -3.05 0.67; Rh 0.74 3.05 0.67; Si 1.64 0.00 2.87; Si -3.10 -1.49 -0.28; Si -3.10 1.49 -0.28; Si -1.04 -3.18 -0.94; Si -1.04 3.18 -0.94"}}, "on the Si site": {"solution energy, eV": {"against pure Si": {"r²SCAN": 2.98, "PBEsol": 3.2, "RPBE": 2.81, "optB86b-vdW": 2.68}, "Rh-rich": {"r²SCAN": 1.28, "PBEsol": 1.43, "RPBE": 1.23, "optB86b-vdW": 1.11}, "Si-rich": {"r²SCAN": 2.98, "PBEsol": 3.2, "RPBE": 2.81, "optB86b-vdW": 2.68}}, "agreement": "r²SCAN, PBEsol, RPBE and optB86b-vdW put its value against pure Si from 2.68 to 3.20 eV, a spread of 17% of r²SCAN's value.", "in r²SCAN": {"guest's nearest atoms' distances, Å": {"Rh": [2.56, 2.61, 2.61, 2.73, 2.73, 2.82], "Si": [3.01, 3.01, 3.21, 3.21, 3.32]}, "guest's Bader charge, e": 1.31, "guest's Bader volume, Å³": 17.0, "guest's moment, μB": 0.0, "relaxation volume, Å³": 20.1, "those distances in the perfect crystal, Å": {"Rh": [2.41, 2.41, 2.42, 2.47, 2.51, 2.51], "Si": [2.66, 2.66, 3.09, 3.09]}, "guest's distance from the site, Å": 0.33, "largest move of a host atom, Å": 0.4, "strain energy of the fixed cell, eV": 0.21, "atoms around the guest (x y z from it, Å)": "Rh 1.56 0.00 -2.03; Rh 1.50 1.92 0.95; Rh 1.50 -1.92 0.95; Rh -1.42 1.77 1.53; Rh -1.42 -1.77 1.53; Rh -1.39 0.00 -2.45; Si -2.44 1.56 -0.82; Si -2.44 -1.56 -0.82; Si -0.33 -3.19 -0.10; Si -0.33 3.19 -0.10; Si 2.42 0.00 2.27"}}}, "compared": {"Rh-rich": {"lowest of these sites": {"r²SCAN": "Si site", "PBEsol": "Si site", "RPBE": "Si site", "optB86b-vdW": "Si site"}, "each route's highest saddle over the guest on its lowest site, or in a pair with a vacancy where that lies lower, eV": {"by Si vacancies": {"r²SCAN": 2.11, "PBEsol": 2.26, "RPBE": 2.0, "optB86b-vdW": 2.17}}, "such a pair's depth under the lowest site, with its vacancy paid for and with no clusters, eV": {"on Si sites": {"r²SCAN": 0.66, "PBEsol": 0.5, "RPBE": 0.67, "optB86b-vdW": 0.5}}}, "Si-rich": {"lowest of these sites": {"r²SCAN": "Rh site", "PBEsol": "Rh site", "RPBE": "Rh site", "optB86b-vdW": "Rh site"}, "each route's highest saddle over the guest on its lowest site, eV": {"by Si vacancies": {"r²SCAN": 4.35, "PBEsol": 4.98, "RPBE": 4.1, "optB86b-vdW": 4.37}}}}, "notes_on_the_results": {"doubts": ["In r²SCAN the guest and a vacancy on the Si sites still attract by 0.41 eV when 4.83 Å apart. If that comes from the cell's size, that site's solution, binding and activation energies are off by up to as much.", "The route by Si vacancies has doubts, which its own record lists."]}, "run_times": ["r²SCAN relaxation of the perfect supercell, in our DFT code (96 atoms): 36 s on 16 vCPUs (AMD EPYC).", "r²SCAN single points at the full cutoff, on the fine mesh with a search for lower electronic states, and on the coarse mesh, in our DFT code, 3 runs (96 atoms): 29 to 65 s each on one H100.", "single points in PBEsol, RPBE, optB86b-vdW, in our DFT code, 3 runs (96 atoms): 8 to 10 s each on one H100.", "relaxations of a reference crystal or molecule in each functional, in our DFT code, 8 runs (1 to 8 atoms): 6 to 69 s each on 8 vCPUs (AMD EPYC).", "a search for single sites' forms with the learned potential PET-OMat-S 1.0, which only proposes structures, 2 runs (96 atoms): 58 to 65 s each on 4 vCPUs (AMD EPYC, Intel Xeon).", "r²SCAN relaxations of one site, in our DFT code, 2 runs (96 atoms): 65 to 83 s each on 8 vCPUs (AMD EPYC 9755)."]}